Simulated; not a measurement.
{"formula": "KB5O6(OH)4·2H2O", "space_group": "Aea2", "property": "Raman spectrum", "method": {"name": "harmonic modes at Γ, from force constants by displacements in r²SCAN+rVV10, and Born charges and Raman tensors by perturbation theory in r²SCAN, with Placzek's formula for a powder's areas at 532 nm and 300 K, off resonance", "program": "The DFT code, with our own scripts for the modes, their symmetries and their areas", "known_error": "In our tests on 40 insulators, half of 110 measured Raman lines were met within 1.4%, and nine in ten within 7%; the line of largest area was the one that is measured strongest in 8 of 10 crystals (whose spectra we took from memory), and no efficiency was set against a measured one."}, "notes": ["Strongest means of largest area. Widths aren't calculated, and a narrow line may stand taller.", "Only a few kinds of bond are examined in naming a mode's motion, so it may also stretch others.", "Stability away from Γ wasn't calculated.", "The remaining notes are on the crystal's structure and ground state.", "The gap in r²SCAN+rVV10 is typically 20 to 30% too narrow, by our tests."], "caution": "The crystal's structure or ground state is in some doubt; see the notes after the results.", "values": {"lines_allowed_by_symmetry": 153, "strongest_line_cm-1": 2995, "strongest_line_percent_of_area": 20, "strongest_line_efficiency_1e-9_per_cm_per_sr": 36, "total_efficiency_1e-9_per_cm_per_sr": 180, "lines": [{"frequency_cm-1": 42, "symmetry": "B1", "area_percent_of_strongest": null, "kinetic_energy_and_motion": "O 61%, K 20%, B 17%; shifts H₄B₅O₁₀ groups"}, {"frequency_cm-1": 53, "symmetry": "A2", "area_percent_of_strongest": 6, "kinetic_energy_and_motion": "O 72%, B 16%"}, {"frequency_cm-1": 60, "symmetry": "B1", "area_percent_of_strongest": "<1", "kinetic_energy_and_motion": "O 51%, K 37%"}, {"frequency_cm-1": 60, "symmetry": "B2", "area_percent_of_strongest": 1, "kinetic_energy_and_motion": "O 61%, K 24%"}, {"frequency_cm-1": 72, "symmetry": "A1", "area_percent_of_strongest": "<1", "kinetic_energy_and_motion": "O 78%; turns H₄B₅O₁₀ groups"}, {"frequency_cm-1": 73, "symmetry": "B2", "area_percent_of_strongest": "<1", "kinetic_energy_and_motion": "O 55%, K 31%"}, {"frequency_cm-1": 74, "symmetry": "A2", "area_percent_of_strongest": 8, "kinetic_energy_and_motion": "O 62%, K 24%"}, {"frequency_cm-1": 82, "symmetry": "B2", "area_percent_of_strongest": 2, "kinetic_energy_and_motion": "O 69%, K 17%"}, {"frequency_cm-1": 93, "symmetry": "B1", "area_percent_of_strongest": 8, "kinetic_energy_and_motion": "O 85%; turns H₄B₅O₁₀ groups"}, {"frequency_cm-1": 95, "symmetry": "A1", "area_percent_of_strongest": 5, "kinetic_energy_and_motion": "O 79%; bends H₄B₅O₁₀ groups"}, {"frequency_cm-1": 95, "symmetry": "B2", "area_percent_of_strongest": 5, "kinetic_energy_and_motion": "O 70%; turns H₄B₅O₁₀ groups"}, {"frequency_cm-1": 98, "symmetry": "B1", "area_percent_of_strongest": "<1", "kinetic_energy_and_motion": "O 69%, K 25%"}, {"frequency_cm-1": 101, "symmetry": "A2", "area_percent_of_strongest": 11, "kinetic_energy_and_motion": "O 76%"}, {"frequency_cm-1": 109, "symmetry": "A2", "area_percent_of_strongest": 2, "kinetic_energy_and_motion": "O 89%; bends H₄B₅O₁₀ groups"}, {"frequency_cm-1": 116, "symmetry": "A1", "area_percent_of_strongest": 3, "kinetic_energy_and_motion": "K 52%, O 39%"}, {"frequency_cm-1": 117, "symmetry": "B1", "area_percent_of_strongest": 4, "kinetic_energy_and_motion": "O 77%; bends H₄B₅O₁₀ groups"}, {"frequency_cm-1": 122, "symmetry": "A1", "area_percent_of_strongest": 18, "kinetic_energy_and_motion": "O 83%; bends H₄B₅O₁₀ groups"}, {"frequency_cm-1": 122, "symmetry": "B2", "area_percent_of_strongest": 1, "kinetic_energy_and_motion": "O 75%"}, {"frequency_cm-1": 129, "symmetry": "A2", "area_percent_of_strongest": "<1", "kinetic_energy_and_motion": "O 56%, K 35%"}, {"frequency_cm-1": 138, "symmetry": "B1", "area_percent_of_strongest": 2, "kinetic_energy_and_motion": "O 81%; bends H₄B₅O₁₀ groups"}, {"frequency_cm-1": 140, "symmetry": "A2", "area_percent_of_strongest": "<1", "kinetic_energy_and_motion": "O 77%; bends H₄B₅O₁₀ groups"}, {"frequency_cm-1": 143, "symmetry": "B1", "area_percent_of_strongest": 3, "kinetic_energy_and_motion": "O 91%"}, {"frequency_cm-1": 152, "symmetry": "B2", "area_percent_of_strongest": 1, "kinetic_energy_and_motion": "O 90%; bends H₄B₅O₁₀ groups"}, {"frequency_cm-1": 153, "symmetry": "A1", "area_percent_of_strongest": "<1", "kinetic_energy_and_motion": "O 91%; bends H₄B₅O₁₀ groups"}, {"frequency_cm-1": 159, "symmetry": "A1", "area_percent_of_strongest": 1, "kinetic_energy_and_motion": "O 81%; shifts H₂O groups"}, {"frequency_cm-1": 159, "symmetry": "B2", "area_percent_of_strongest": "<1", "kinetic_energy_and_motion": "O 88%"}, {"frequency_cm-1": 163, "symmetry": "B2", "area_percent_of_strongest": "<1", "kinetic_energy_and_motion": "O 89%; bends H₄B₅O₁₀ groups"}, {"frequency_cm-1": 168, "symmetry": "B1", "area_percent_of_strongest": "<1", "kinetic_energy_and_motion": "O 66%, K 25%"}, {"frequency_cm-1": 172, "symmetry": "B1", "area_percent_of_strongest": "<1", "kinetic_energy_and_motion": "K 58%, O 37%"}, {"frequency_cm-1": 175, "symmetry": "B2", "area_percent_of_strongest": "<1", "kinetic_energy_and_motion": "K 64%, O 29%"}, {"frequency_cm-1": 176, "symmetry": "A1", "area_percent_of_strongest": "<1", "kinetic_energy_and_motion": "O 87%; shifts H₂O groups"}, {"frequency_cm-1": 176, "symmetry": "A2", "area_percent_of_strongest": 4, "kinetic_energy_and_motion": "O 85%; shifts H₂O groups"}, {"frequency_cm-1": 182, "symmetry": "B2", "area_percent_of_strongest": "<1", "kinetic_energy_and_motion": "O 80%"}, {"frequency_cm-1": 185, "symmetry": "A2", "area_percent_of_strongest": "<1", "kinetic_energy_and_motion": "O 87%; shifts H₂O groups"}, {"frequency_cm-1": 194, "symmetry": "B1", "area_percent_of_strongest": "<1", "kinetic_energy_and_motion": "O 90%"}, {"frequency_cm-1": 218, "symmetry": "A1", "area_percent_of_strongest": 5, "kinetic_energy_and_motion": "O 85%"}, {"frequency_cm-1": 231, "symmetry": "A2", "area_percent_of_strongest": "<1", "kinetic_energy_and_motion": "O 89%; shifts H₂O groups"}, {"frequency_cm-1": 252, "symmetry": "B2", "area_percent_of_strongest": 1, "kinetic_energy_and_motion": "O 88%; shifts H₂O groups"}, {"frequency_cm-1": 254, "symmetry": "B1", "area_percent_of_strongest": "<1", "kinetic_energy_and_motion": "O 87%; shifts H₂O groups"}, {"frequency_cm-1": 290, "symmetry": "A2", "area_percent_of_strongest": "<1", "kinetic_energy_and_motion": "O 80%, B 17%; bends H₄B₅O₁₀ groups"}, {"frequency_cm-1": 319, "symmetry": "A1", "area_percent_of_strongest": 7, "kinetic_energy_and_motion": "O 83%; bends H₄B₅O₁₀ groups"}, {"frequency_cm-1": 355, "symmetry": "A2", "area_percent_of_strongest": "<1", "kinetic_energy_and_motion": "O 90%; bends H₄B₅O₁₀ groups"}, {"frequency_cm-1": 355, "symmetry": "A1", "area_percent_of_strongest": "<1", "kinetic_energy_and_motion": "O 90%; bends H₄B₅O₁₀ groups"}, {"frequency_cm-1": 362, "symmetry": "B2", "area_percent_of_strongest": "<1", "kinetic_energy_and_motion": "O 86%; bends H₄B₅O₁₀ groups"}, {"frequency_cm-1": 367, "symmetry": "A2", "area_percent_of_strongest": "<1", "kinetic_energy_and_motion": "O 87%; bends H₄B₅O₁₀ groups"}, {"frequency_cm-1": 371, "symmetry": "A1", "area_percent_of_strongest": 1, "kinetic_energy_and_motion": "O 87%; bends H₄B₅O₁₀ groups"}, {"frequency_cm-1": 372, "symmetry": "B1", "area_percent_of_strongest": "<1", "kinetic_energy_and_motion": "O 87%; bends H₄B₅O₁₀ groups"}, {"frequency_cm-1": 381, "symmetry": "B1", "area_percent_of_strongest": "<1", "kinetic_energy_and_motion": "O 87%; bends H₄B₅O₁₀ groups"}, {"frequency_cm-1": 384, "symmetry": "A1", "area_percent_of_strongest": 3, "kinetic_energy_and_motion": "O 88%; bends H₄B₅O₁₀ groups"}, {"frequency_cm-1": 395, "symmetry": "B2", "area_percent_of_strongest": "<1", "kinetic_energy_and_motion": "O 88%; bends H₄B₅O₁₀ groups"}, {"frequency_cm-1": 401, "symmetry": "A2", "area_percent_of_strongest": "<1", "kinetic_energy_and_motion": "O 88%; bends H₄B₅O₁₀ groups"}, {"frequency_cm-1": 459, "symmetry": "A1", "area_percent_of_strongest": "<1", "kinetic_energy_and_motion": "O 81%, B 17%; bends H₄B₅O₁₀ groups"}, {"frequency_cm-1": 460, "symmetry": "B2", "area_percent_of_strongest": "<1", "kinetic_energy_and_motion": "O 81%, B 17%; bends H₄B₅O₁₀ groups"}, {"frequency_cm-1": 460, "symmetry": "B1", "area_percent_of_strongest": 2, "kinetic_energy_and_motion": "O 80%, B 18%; bends H₄B₅O₁₀ groups"}, {"frequency_cm-1": 463, "symmetry": "A2", "area_percent_of_strongest": 2, "kinetic_energy_and_motion": "O 80%, B 18%; bends H₄B₅O₁₀ groups"}, {"frequency_cm-1": 519, "symmetry": "B1", "area_percent_of_strongest": 1, "kinetic_energy_and_motion": "O 79%, B 18%; bends H₄B₅O₁₀ groups"}, {"frequency_cm-1": 520, "symmetry": "B2", "area_percent_of_strongest": 4, "kinetic_energy_and_motion": "O 77%, B 19%; bends H₄B₅O₁₀ groups"}, {"frequency_cm-1": 566, "symmetry": "A2", "area_percent_of_strongest": "<1", "kinetic_energy_and_motion": "O 74%, B 21%; bends H₄B₅O₁₀ groups"}, {"frequency_cm-1": 569, "symmetry": "A1", "area_percent_of_strongest": 39, "kinetic_energy_and_motion": "O 75%, B 21%; bends H₄B₅O₁₀ groups"}, {"frequency_cm-1": 575, "symmetry": "B2", "area_percent_of_strongest": "<1", "kinetic_energy_and_motion": "H 62%, O 25%; turns H₂O groups"}, {"frequency_cm-1": 576, "symmetry": "B1", "area_percent_of_strongest": "<1", "kinetic_energy_and_motion": "H 61%, O 26%; turns H₂O groups"}, {"frequency_cm-1": 583, "symmetry": "A2", "area_percent_of_strongest": "<1", "kinetic_energy_and_motion": "O 46%, B 28%, H 26%; bends H₄B₅O₁₀ groups"}, {"frequency_cm-1": 591, "symmetry": "A1", "area_percent_of_strongest": "<1", "kinetic_energy_and_motion": "O 51%, B 30%, H 19%; bends H₄B₅O₁₀ groups"}, {"frequency_cm-1": 605, "symmetry": "B1", "area_percent_of_strongest": "<1", "kinetic_energy_and_motion": "H 46%, O 32%, B 22%; bends H₄B₅O₁₀ groups"}, {"frequency_cm-1": 606, "symmetry": "B2", "area_percent_of_strongest": "<1", "kinetic_energy_and_motion": "H 45%, O 34%, B 21%; bends H₄B₅O₁₀ groups"}, {"frequency_cm-1": 623, "symmetry": "A2", "area_percent_of_strongest": "<1", "kinetic_energy_and_motion": "H 46%, B 40%"}, {"frequency_cm-1": 625, "symmetry": "A1", "area_percent_of_strongest": "<1", "kinetic_energy_and_motion": "H 76%; turns H₂O groups"}, {"frequency_cm-1": 632, "symmetry": "B1", "area_percent_of_strongest": "<1", "kinetic_energy_and_motion": "B 81%; bends H₄B₅O₁₀ groups"}, {"frequency_cm-1": 645, "symmetry": "A2", "area_percent_of_strongest": "<1", "kinetic_energy_and_motion": "B 48%, H 36%, O 17%; bends H₄B₅O₁₀ groups"}, {"frequency_cm-1": 654, "symmetry": "A1", "area_percent_of_strongest": "<1", "kinetic_energy_and_motion": "B 62%, H 24%; bends H₄B₅O₁₀ groups"}, {"frequency_cm-1": 659, "symmetry": "B2", "area_percent_of_strongest": "<1", "kinetic_energy_and_motion": "B 80%, O 15%; bends H₄B₅O₁₀ groups"}, {"frequency_cm-1": 673, "symmetry": "B2", "area_percent_of_strongest": "<1", "kinetic_energy_and_motion": "B 68%, O 26%; bends H₄B₅O₁₀ groups"}, {"frequency_cm-1": 675, "symmetry": "A1", "area_percent_of_strongest": "<1", "kinetic_energy_and_motion": "B 64%, O 25%; bends H₄B₅O₁₀ groups"}, {"frequency_cm-1": 691, "symmetry": "B1", "area_percent_of_strongest": 1, "kinetic_energy_and_motion": "B 60%, O 26%; bends H₄B₅O₁₀ groups"}, {"frequency_cm-1": 692, "symmetry": "A2", "area_percent_of_strongest": 1, "kinetic_energy_and_motion": "B 61%, O 24%, H 16%; bends H₄B₅O₁₀ groups"}, {"frequency_cm-1": 723, "symmetry": "A2", "area_percent_of_strongest": "<1", "kinetic_energy_and_motion": "H 87%; turns H₂O groups"}, {"frequency_cm-1": 725, "symmetry": "B1", "area_percent_of_strongest": "<1", "kinetic_energy_and_motion": "H 81%; turns H₂O groups"}, {"frequency_cm-1": 728, "symmetry": "A1", "area_percent_of_strongest": "<1", "kinetic_energy_and_motion": "H 72%, B 15%; turns H₂O groups"}, {"frequency_cm-1": 734, "symmetry": "B2", "area_percent_of_strongest": "<1", "kinetic_energy_and_motion": "H 86%; turns H₂O groups"}, {"frequency_cm-1": 742, "symmetry": "B2", "area_percent_of_strongest": "<1", "kinetic_energy_and_motion": "O 85%; bends H₄B₅O₁₀ groups"}, {"frequency_cm-1": 742, "symmetry": "B1", "area_percent_of_strongest": "<1", "kinetic_energy_and_motion": "O 75%, H 17%; bends H₄B₅O₁₀ groups"}, {"frequency_cm-1": 753, "symmetry": "B1", "area_percent_of_strongest": "<1", "kinetic_energy_and_motion": "H 82%, O 15%; turns H₂O groups"}, {"frequency_cm-1": 756, "symmetry": "A2", "area_percent_of_strongest": "<1", "kinetic_energy_and_motion": "H 78%, O 18%"}, {"frequency_cm-1": 757, "symmetry": "A1", "area_percent_of_strongest": "<1", "kinetic_energy_and_motion": "H 90%; turns H₂O groups"}, {"frequency_cm-1": 760, "symmetry": "B2", "area_percent_of_strongest": "<1", "kinetic_energy_and_motion": "H 76%"}, {"frequency_cm-1": 766, "symmetry": "A2", "area_percent_of_strongest": "<1", "kinetic_energy_and_motion": "O 85%; stretches B–O"}, {"frequency_cm-1": 767, "symmetry": "A1", "area_percent_of_strongest": 8, "kinetic_energy_and_motion": "O 92%; stretches B–O"}, {"frequency_cm-1": 786, "symmetry": "B1", "area_percent_of_strongest": "<1", "kinetic_energy_and_motion": "O 69%, B 22%; stretches B–O"}, {"frequency_cm-1": 795, "symmetry": "B2", "area_percent_of_strongest": 2, "kinetic_energy_and_motion": "O 72%, B 22%; stretches B–O"}, {"frequency_cm-1": 803, "symmetry": "A1", "area_percent_of_strongest": 1, "kinetic_energy_and_motion": "H 85%; bends H₄B₅O₁₀ groups"}, {"frequency_cm-1": 811, "symmetry": "B2", "area_percent_of_strongest": "<1", "kinetic_energy_and_motion": "H 90%; bends H₄B₅O₁₀ groups"}, {"frequency_cm-1": 814, "symmetry": "B1", "area_percent_of_strongest": "<1", "kinetic_energy_and_motion": "H 73%, O 17%; bends H₄B₅O₁₀ groups"}, {"frequency_cm-1": 819, "symmetry": "A2", "area_percent_of_strongest": "<1", "kinetic_energy_and_motion": "H 82%; bends H₄B₅O₁₀ groups"}, {"frequency_cm-1": 929, "symmetry": "A1", "area_percent_of_strongest": 7, "kinetic_energy_and_motion": "O 61%, B 32%; stretches B–O"}, {"frequency_cm-1": 930, "symmetry": "A2", "area_percent_of_strongest": "<1", "kinetic_energy_and_motion": "O 57%, B 34%; stretches B–O"}, {"frequency_cm-1": 934, "symmetry": "B1", "area_percent_of_strongest": "<1", "kinetic_energy_and_motion": "B 54%, O 43%; stretches B–O"}, {"frequency_cm-1": 935, "symmetry": "B2", "area_percent_of_strongest": 3, "kinetic_energy_and_motion": "B 54%, O 44%; stretches B–O"}, {"frequency_cm-1": 938, "symmetry": "A1", "area_percent_of_strongest": 8, "kinetic_energy_and_motion": "O 61%, B 33%; stretches B–O"}, {"frequency_cm-1": 940, "symmetry": "A2", "area_percent_of_strongest": "<1", "kinetic_energy_and_motion": "O 66%, B 29%; stretches B–O"}, {"frequency_cm-1": 1029, "symmetry": "B1", "area_percent_of_strongest": "<1", "kinetic_energy_and_motion": "O 47%, B 32%, H 20%; stretches B–O"}, {"frequency_cm-1": 1036, "symmetry": "A1", "area_percent_of_strongest": "<1", "kinetic_energy_and_motion": "O 79%, B 17%; stretches B–O"}, {"frequency_cm-1": 1037, "symmetry": "B2", "area_percent_of_strongest": "<1", "kinetic_energy_and_motion": "O 79%, B 18%; stretches B–O"}, {"frequency_cm-1": 1037, "symmetry": "A2", "area_percent_of_strongest": "<1", "kinetic_energy_and_motion": "O 79%, B 19%; stretches B–O"}, {"frequency_cm-1": 1042, "symmetry": "B1", "area_percent_of_strongest": "<1", "kinetic_energy_and_motion": "O 58%, B 37%; stretches B–O antisymmetrically"}, {"frequency_cm-1": 1054, "symmetry": "B2", "area_percent_of_strongest": "<1", "kinetic_energy_and_motion": "B 48%, H 35%, O 17%; stretches B–O"}, {"frequency_cm-1": 1071, "symmetry": "A2", "area_percent_of_strongest": "<1", "kinetic_energy_and_motion": "H 89%; bends H₄B₅O₁₀ groups"}, {"frequency_cm-1": 1076, "symmetry": "B2", "area_percent_of_strongest": "<1", "kinetic_energy_and_motion": "H 73%; bends H₄B₅O₁₀ groups"}, {"frequency_cm-1": 1085, "symmetry": "A1", "area_percent_of_strongest": "<1", "kinetic_energy_and_motion": "H 89%; bends H₄B₅O₁₀ groups"}, {"frequency_cm-1": 1094, "symmetry": "B1", "area_percent_of_strongest": "<1", "kinetic_energy_and_motion": "H 79%; bends H₄B₅O₁₀ groups"}, {"frequency_cm-1": 1142, "symmetry": "B1", "area_percent_of_strongest": "<1", "kinetic_energy_and_motion": "H 64%, O 24%; bends H₄B₅O₁₀ groups"}, {"frequency_cm-1": 1144, "symmetry": "A1", "area_percent_of_strongest": 1, "kinetic_energy_and_motion": "H 70%, O 25%; bends H₄B₅O₁₀ groups"}, {"frequency_cm-1": 1154, "symmetry": "A2", "area_percent_of_strongest": "<1", "kinetic_energy_and_motion": "H 69%, O 24%; bends H₄B₅O₁₀ groups"}, {"frequency_cm-1": 1154, "symmetry": "B2", "area_percent_of_strongest": "<1", "kinetic_energy_and_motion": "H 60%, O 26%; bends H₄B₅O₁₀ groups"}, {"frequency_cm-1": 1298, "symmetry": "A1", "area_percent_of_strongest": 1, "kinetic_energy_and_motion": "B 39%, O 32%, H 29%; stretches B–O antisymmetrically"}, {"frequency_cm-1": 1299, "symmetry": "B2", "area_percent_of_strongest": "<1", "kinetic_energy_and_motion": "B 40%, O 32%, H 27%; stretches B–O antisymmetrically"}, {"frequency_cm-1": 1303, "symmetry": "B1", "area_percent_of_strongest": "<1", "kinetic_energy_and_motion": "B 38%, H 32%, O 30%; stretches B–O antisymmetrically"}, {"frequency_cm-1": 1308, "symmetry": "A2", "area_percent_of_strongest": "<1", "kinetic_energy_and_motion": "B 38%, O 31%, H 31%; stretches B–O antisymmetrically"}, {"frequency_cm-1": 1381, "symmetry": "B2", "area_percent_of_strongest": "<1", "kinetic_energy_and_motion": "B 71%, O 26%; stretches B–O antisymmetrically"}, {"frequency_cm-1": 1381, "symmetry": "A1", "area_percent_of_strongest": "<1", "kinetic_energy_and_motion": "B 61%, O 26%; stretches B–O antisymmetrically"}, {"frequency_cm-1": 1386, "symmetry": "B1", "area_percent_of_strongest": "<1", "kinetic_energy_and_motion": "B 74%, O 25%; stretches B–O"}, {"frequency_cm-1": 1388, "symmetry": "A2", "area_percent_of_strongest": "<1", "kinetic_energy_and_motion": "B 71%, O 26%; stretches B–O antisymmetrically"}, {"frequency_cm-1": 1395, "symmetry": "B1", "area_percent_of_strongest": "<1", "kinetic_energy_and_motion": "B 44%, H 37%, O 19%; stretches B–O antisymmetrically"}, {"frequency_cm-1": 1397, "symmetry": "B2", "area_percent_of_strongest": "<1", "kinetic_energy_and_motion": "B 44%, H 42%"}, {"frequency_cm-1": 1398, "symmetry": "A1", "area_percent_of_strongest": 3, "kinetic_energy_and_motion": "B 54%, H 33%; stretches B–O"}, {"frequency_cm-1": 1414, "symmetry": "A2", "area_percent_of_strongest": "<1", "kinetic_energy_and_motion": "H 52%, B 37%; bends H₄B₅O₁₀ groups"}, {"frequency_cm-1": 1444, "symmetry": "A1", "area_percent_of_strongest": "<1", "kinetic_energy_and_motion": "B 55%, H 25%, O 20%; stretches B–O"}, {"frequency_cm-1": 1445, "symmetry": "B1", "area_percent_of_strongest": "<1", "kinetic_energy_and_motion": "B 55%, H 33%; stretches B–O"}, {"frequency_cm-1": 1446, "symmetry": "B2", "area_percent_of_strongest": "<1", "kinetic_energy_and_motion": "B 56%, H 24%, O 20%; stretches B–O"}, {"frequency_cm-1": 1465, "symmetry": "A2", "area_percent_of_strongest": "<1", "kinetic_energy_and_motion": "B 57%, H 23%, O 19%; stretches B–O"}, {"frequency_cm-1": 1472, "symmetry": "B2", "area_percent_of_strongest": "<1", "kinetic_energy_and_motion": "B 67%, O 18%; stretches B–O antisymmetrically"}, {"frequency_cm-1": 1472, "symmetry": "B1", "area_percent_of_strongest": "<1", "kinetic_energy_and_motion": "B 68%, O 22%; stretches B–O"}, {"frequency_cm-1": 1502, "symmetry": "A1", "area_percent_of_strongest": 3, "kinetic_energy_and_motion": "B 63%, O 25%; stretches B–O antisymmetrically"}, {"frequency_cm-1": 1550, "symmetry": "A2", "area_percent_of_strongest": "<1", "kinetic_energy_and_motion": "B 65%, O 26%; stretches B–O antisymmetrically"}, {"frequency_cm-1": 1650, "symmetry": "B2", "area_percent_of_strongest": "<1", "kinetic_energy_and_motion": "H 93%; bends H₂O groups"}, {"frequency_cm-1": 1653, "symmetry": "B1", "area_percent_of_strongest": "<1", "kinetic_energy_and_motion": "H 93%; bends H₂O groups"}, {"frequency_cm-1": 1660, "symmetry": "A1", "area_percent_of_strongest": "<1", "kinetic_energy_and_motion": "H 91%; bends H₂O groups"}, {"frequency_cm-1": 1661, "symmetry": "A2", "area_percent_of_strongest": "<1", "kinetic_energy_and_motion": "H 87%; bends H₂O groups"}, {"frequency_cm-1": 2988, "symmetry": "B1", "area_percent_of_strongest": "<1", "kinetic_energy_and_motion": "H 93%; stretches O–H"}, {"frequency_cm-1": 2995, "symmetry": "A1", "area_percent_of_strongest": 100, "kinetic_energy_and_motion": "H 93%; stretches O–H"}, {"frequency_cm-1": 3035, "symmetry": "B2", "area_percent_of_strongest": "<1", "kinetic_energy_and_motion": "H 93%; stretches O–H"}, {"frequency_cm-1": 3036, "symmetry": "A2", "area_percent_of_strongest": 2, "kinetic_energy_and_motion": "H 93%; stretches O–H"}, {"frequency_cm-1": 3396, "symmetry": "B2", "area_percent_of_strongest": 31, "kinetic_energy_and_motion": "H 94%; stretches O–H"}, {"frequency_cm-1": 3397, "symmetry": "A1", "area_percent_of_strongest": 61, "kinetic_energy_and_motion": "H 94%; stretches O–H"}, {"frequency_cm-1": 3403, "symmetry": "B1", "area_percent_of_strongest": 4, "kinetic_energy_and_motion": "H 94%; stretches O–H"}, {"frequency_cm-1": 3403, "symmetry": "A2", "area_percent_of_strongest": 1, "kinetic_energy_and_motion": "H 94%; stretches O–H"}, {"frequency_cm-1": 3426, "symmetry": "A1", "area_percent_of_strongest": 15, "kinetic_energy_and_motion": "H 94%; stretches O–H"}, {"frequency_cm-1": 3426, "symmetry": "B2", "area_percent_of_strongest": 8, "kinetic_energy_and_motion": "H 95%; stretches O–H"}, {"frequency_cm-1": 3428, "symmetry": "B1", "area_percent_of_strongest": 9, "kinetic_energy_and_motion": "H 94%; stretches O–H"}, {"frequency_cm-1": 3436, "symmetry": "A2", "area_percent_of_strongest": 2, "kinetic_energy_and_motion": "H 94%; stretches O–H"}, {"frequency_cm-1": 3519, "symmetry": "B1", "area_percent_of_strongest": 3, "kinetic_energy_and_motion": "H 93%; stretches O–H"}, {"frequency_cm-1": 3519, "symmetry": "B2", "area_percent_of_strongest": 10, "kinetic_energy_and_motion": "H 94%; stretches O–H"}, {"frequency_cm-1": 3521, "symmetry": "A1", "area_percent_of_strongest": 34, "kinetic_energy_and_motion": "H 94%; stretches O–H"}, {"frequency_cm-1": 3523, "symmetry": "A2", "area_percent_of_strongest": 11, "kinetic_energy_and_motion": "H 94%; stretches O–H"}], "optical_modes_by_where_symmetry_allows_them": {"Raman": "38A2", "Raman and infrared": "37A1 + 39B1 + 39B2"}, "mean_electronic_permittivity": 2.15}, "structure": {"cell": {"a": 10.951, "b": 11.071, "c": 8.826}, "sites": [["K", "4a", 0, 0, -0.0017], ["H", "8b", 0.0119, 0.2427, 0.2699], ["H", "8b", 0.0237, 0.3566, 0.1639], ["H", "8b", 0.1609, 0.1721, 0.7295], ["H", "8b", 0.251, 0.3147, 0.1442], ["B", "4a", 0, 0, 0.4025], ["B", "8b", 0.1909, 0.0949, 0.3071], ["B", "8b", 0.2067, 0.4454, 0.9996], ["O", "8b", 0.0145, 0.1736, 0.7571], ["O", "8b", 0.0672, 0.0855, 0.3051], ["O", "8b", 0.0836, 0.4305, 1.0003], ["O", "8b", 0.215, 0.3851, 0.5917], ["O", "8b", 0.2379, 0.0268, 0.9031], ["O", "8b", 0.2486, 0.1742, 0.2135]], "relaxed_in": "r²SCAN+rVV10", "starting_structure": "a calculated one from the Materials Project"}, "ground_state": {"method": "r²SCAN+rVV10", "program": "dft", "energy_above_hull_meV_per_atom": 6, "magnetic_order": "none"}, "notes_on_the_results": {"notes": ["Its lines under 50 cm⁻¹ aren't counted among the strongest, in the shares or in the efficiencies. They lie close to the laser's own line, and their areas go nearly as the inverse square of an unsure frequency. As calculated, and in percent of the strongest line above 50 cm⁻¹, the area is under 1 at 42 cm⁻¹.", "In the vibration at 2995 cm⁻¹, with the largest move of an atom taken as 0.1 Å, the first-order changes of length include +0.01 to +0.11 Å for O–H (0.98 to 1.00 Å long, and changing most at 1.00).", "For the three strongest lines above 50 cm⁻¹, the sites with at least 15% of the kinetic energy are: H3 (90%) in the A1 line at 2995 cm⁻¹; H4 (88%) in the A1 line at 3397 cm⁻¹; O6 (32%) and O4 (29%) in the A1 line at 569 cm⁻¹. An element's sites are numbered in the structure's order.", "Polar modes are given at their transverse frequencies, with only the Raman area that is scattered within about 15 cm⁻¹ of those. Their longitudinal and oblique waves scatter at other frequencies, up to 3557 cm⁻¹, and are left out of the lines, the total and the shares.", "The remaining notes are on the crystal's structure and ground state.", "Learned potentials relaxed some other structures of this formula and put them higher, and DFT didn't calculate them, so one may still be lower."]}, "run_times": {"this_property": ["r²SCAN+rVV10 finite-difference Γ-point phonons with their ground state (52 atoms, 24 k-points): 14 min on 16 vCPUs (Intel Xeon).", "r²SCAN DFPT permittivity and Born charges with their ground state (52 atoms, 24 k-points, further k-points of its own for the field's response): 25 s on 16 vCPUs (AMD EPYC).", "r²SCAN DFPT Raman tensors and χ⁽²⁾ with their ground state (52 atoms, 18 k-points, further k-points of its own for the field's response): 70 s on 16 vCPUs (AMD EPYC).", "Together these used 4.3 vCPU-hours."]}}